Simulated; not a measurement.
{"property": "binding of a point defect to a dislocation", "host": "GaP", "host_structure": "zinc-blende", "dislocation": "30° Shockley partial", "burgers_vector": "1/6⟨112⟩, 2.23 Å long", "line": "⟨110⟩", "glide_plane": "{111}", "core": "P core", "form": "glide set, with its core atoms paired along the line", "defect": "P vacancy", "series": ["Substitutes for P, and its vacancy, at the 30° Shockley partial (P core) in GaP, by defect", "P vacancy at the dislocations of GaP, by dislocation"], "definition": "The defect's energy in the perfect crystal less that at its best place found at the core, each over the same cell without it, so that a positive value means attraction. The defect is defined by the atoms added and removed, and may take any shape. The main value has the Fermi level at the middle of each method's own gap, and on each side the charge that HSE06 makes stable there, among those found. The cores' own bands keep their filling.", "cell": "A periodic cell of 576 atoms, 15.4 Å long along the line, has two straight dislocations of opposite sign, joined by a ribbon of intrinsic stacking fault. Each lies 19 Å from the nearest other, and the cell was strained to cancel its mean stress, except along the line. The two cores are chemically unlike, and can carry opposite charges, which shifts each one's electrostatic potential. One dislocation takes the defect.", "method": "Plane-wave PAW DFT in our DFT code, at 0 K, with no vibrations or spin–orbit coupling. Every run has a cutoff of 330 eV (the middle of its fade, and below the program's default for many elements) and Gaussian smearing of 0.01 eV. r²SCAN relaxed the structures, at its own lattice. The values in HSE06 and a dielectric-dependent r²SCAN hybrid (10.7% exact exchange, which is 1/ε∞ in r²SCAN) are single points on those. Each supercell's energy follows our DFT code's search for lower electronic states, magnetic ones included. The reference is a perfect supercell of 576 atoms with the same length along the line. Forces are under 0.02 eV/Å, at the k-point (¼, ¼, ¼). Charged cells have Kumagai and Oba's correction, with r²SCAN's static permittivity (a mean of 11.4), and the two cells are aligned by the potential at the atoms farthest from the cores. A charge counts only where our own test finds its carriers bound to the defect, and not spread through the cell or along a core. A carrier that only a hybrid's own relaxation would trap is missed.", "search": "At the core the learned potential PET-MAD made 62 relaxations, from unlike sites and from random leaps. At each charge of the main search another learned potential relaxed 42 starts. In 156 more in all, a neighbour had filled the vacancy. DFT relaxed 38 structures: the lowest of those and some sites picked for their strain or bonding, and at other charges its own lowest and some with a bond opened. The perfect crystal was searched likewise, with 26 in DFT.", "known_errors": "This kind of calculation missed its small check against measurements. In Si, r²SCAN binds neutral O 44% and neutral B 90% more strongly than measured, and neutral Au 53% more weakly, though measurements average over sites. A weaker check of sites, mostly against images of nitride alloys, passed with 9 of 10: in eight cases in GaN, AlN and diamond (four from one experiment) r²SCAN puts the solute on the observed side of the core, as its size alone would, and in GaN it picks the dislocation that gathers more Al, but not the one that gathers more Mg. Binding energies in other hosts, and the charge levels, are unchecked. In 15 repeats, a cell with 1.8 times the atoms changed r²SCAN's binding by 0.025 eV (3%) on average, and by up to 0.08 eV (20%) for a charged dopant in GaAs. In 5, a longer line changed it by 0.016 eV (1%) on average. In 29 random cases, two searches from different seeds, one twice as wide and neither with exchanges of atoms, gave main values within 0.05 eV in 25. For a vacancy and an interstitial in SiC they differed by 0.6 and 0.7 eV (19 and 66%). In 6 cases the energy at some charge differed by over 0.1 eV, so the other charges and the levels are less sure. On 67 bindings in 14 semiconductors, r²SCAN in VASP differed by 0.024 eV (2%) on average, and at most by 0.18 eV (43%), for Cu in InP. That leaves out five in which VASP ended in another spin state, and those in which it gave no value. In 58 tests of r²SCAN, PBEsol and RPBE on small cells, these settings gave forces within 0.5% of those at 600 eV with the default cores.", "doubts": ["A charged defect's binding here includes the electrostatic potential of a charged line, which depends on the distance to the other core, and in a real crystal on its screening."], "charge": {"at_the_core": -1, "in_the_perfect_crystal": 1}, "binding_energy_eV": {"r²SCAN": 2.23, "HSE06": 2.01, "dielectric-dependent r²SCAN hybrid": 2.2}, "agreement": "All find attraction. They span 0.22 eV, or 10% of their mean size.", "by_charge": {"+3": {"r²SCAN at the core": "changes the other dislocation's bonds, probably by passing carriers to it", "r²SCAN in the perfect crystal": "4 Ga at 2.87–2.88 Å from the defect's middle, 0.0 μB, and metastable, as freeing carriers to a band gains 0.21 eV"}, "+2": {"r²SCAN at the core": "not calculated", "r²SCAN in the perfect crystal": "4 Ga at 2.62–2.65 Å from the defect's middle, 1.0 μB, and metastable, as freeing carriers to a band gains 0.16 eV"}, "+1": {"r²SCAN at the core": "1 P + 1 Ga at 2.23–2.30 Å from the defect's middle, 0.0 μB", "r²SCAN in the perfect crystal": "4 Ga at 2.08–2.62 Å from the defect's middle, 0.0 μB", "binding_eV": {"r²SCAN": 0.99, "HSE06": 0.96}}, "0": {"r²SCAN at the core": "2 Ga + 1 P at 2.01–2.38 Å from the defect's middle, 1.0 μB", "r²SCAN in the perfect crystal": "4 Ga at 2.04–2.27 Å from the defect's middle, 1.0 μB", "binding_eV": {"r²SCAN": 1.49}}, "−1": {"r²SCAN at the core": "3 Ga at 2.20–2.48 Å from the defect's middle, 0.0 μB", "r²SCAN in the perfect crystal": "4 Ga at 2.02 Å from the defect's middle, 0.0 μB", "binding_eV": {"r²SCAN": 2.1, "HSE06": 2.05}}, "−2": {"r²SCAN at the core": "3 Ga at 2.13–2.55 Å from the defect's middle, 1.0 μB, but not stable while the clean core is neutral, so the core itself may hold these carriers", "r²SCAN in the perfect crystal": "4 Ga at 1.92–1.93 Å from the defect's middle, 1.0 μB"}, "−3": {"r²SCAN at the core": "3 Ga at 1.91–2.15 Å from the defect's middle, 0.0 μB, but not stable while the clean core is neutral, so the core itself may hold these carriers", "r²SCAN in the perfect crystal": "3 P + 1 Ga at 2.14–2.21 Å from the defect's middle, 0.0 μB"}}, "charge_levels": {"about": "Transitions between the charges that count, in eV above the perfect crystal's valence edge, so with no shallow, hydrogen-like ones. HSE06 has only the charges that r²SCAN makes stable, or nearly so, in or near its gap, at the core or in the crystal. The core's are given only within the window in which the clean core stays neutral, as judged by the clean array's bands and by opening a bond to trap two carriers.", "r²SCAN": {"crystal's_gap": 1.85, "in_the_perfect_crystal": {"+1/−1": 0.86, "−1/−3": 1.53}, "window": [0.29, 1.0], "at_the_core": "none found", "binding_eV_with_the_Fermi_level_at_the_window's_ends": [0.99, 2.1]}, "HSE06": {"crystal's_gap": 2.23, "in_the_perfect_crystal": {"+3/+1": 0.17, "+1/−1": 1.14, "−1/−3": 1.91}, "window": [0.36, 1.34], "at_the_core": {"+1/−1": 0.6}, "binding_eV_with_the_Fermi_level_at_the_window's_ends": [0.96, 2.05]}}, "by_place": {"about": "r²SCAN's binding at each unlike place that it relaxed, with the charge +1 there and in the perfect crystal.", "columns": ["x from the core's middle (Å)", "y", "the clean site's volume (% over the crystal's)", "nearest atoms", "binding (eV)"], "rows": [[-0.2, -0.8, 0.5, "1 P + 1 Ga at 2.23–2.30 Å from the defect's middle", 0.99], [-0.2, -0.8, 1.3, "1 P + 2 Ga at 2.25–2.80 Å from the defect's middle", 0.89], [-0.2, -0.8, 1.3, "3 Ga + 1 P at 2.64–3.12 Å from the defect's middle", 0.74], [-1.9, 2.5, 6.4, "2 Ga at 2.13–2.18 Å from the defect's middle", 0.55], [9.4, 8.8, 0.0, "3 Ga at 2.05–2.62 Å from the defect's middle", 0.01, "between the dislocations"]]}, "structures_in_r²SCAN": {"about": "Of the main states. Atoms are given in Å from the middle of the defect, with z along the line, and at the core y normal to {111}. The crystal's nearest neighbours are 2.36 Å apart.", "clean_core": {"period_ang": 7.71, "in_7.71_ang_of_line": {"rings_of_3_4_5_or_7_atoms": {"5": 3}, "atoms_without_their_four_usual_neighbours": {"P bonded to 3 Ga and 1 P": 2}}, "shortest_and_longest_bonds_ang": {"Ga–P": [2.31, 2.46], "P–P": [2.26, 2.26]}, "least_and_greatest_bond_angle_deg": [90, 126]}, "at_the_core": {"ang_from_the_core's_middle": 0.8, "side": "the extra half-plane's (compressed)", "clean_site's_Voronoi_volume_percent_over_the_crystal's": 1.3, "clean_site's_neighbours": {"Ga": 3, "P": 1}, "electron's_potential_energy_at_the_clean_site_over_the_far_atoms'_eV": -0.72, "nearest_atoms": "3 Ga at 2.20–2.48 Å from the defect's middle", "ang_off_its_site": 0.43, "host_atoms_that_moved_over_0.3_bonds": 1, "moment_added_to_the_cell_muB": 0.0, "charge_correction_eV": 0.06, "atoms": ["Ga -0.16 -1.78 1.30", "Ga -1.67 0.63 1.60", "Ga 2.12 0.99 0.81", "P 0.96 -2.81 -0.67", "P -3.03 0.14 -0.34", "Ga -1.93 0.94 -2.28", "P 3.10 0.18 -1.12", "P -0.12 0.05 -3.39", "Ga -0.04 -2.15 -2.70", "P 1.71 3.27 0.44", "Ga 1.95 0.95 -3.08", "P -2.23 -2.96 1.42", "Ga 3.19 -2.17 -0.92", "Ga -3.29 -2.20 -0.51", "P -1.64 3.12 1.99", "P 2.98 0.17 2.84", "P -1.71 3.29 -1.88"]}, "in_the_perfect_crystal": {"nearest_atoms": "4 Ga at 2.08–2.62 Å from the defect's middle", "ang_off_its_site": 0.0, "host_atoms_that_moved_over_0.3_bonds": 0, "moment_added_to_the_cell_muB": 0.0, "charge_correction_eV": 0.07, "atoms": ["Ga -1.00 0.59 1.73", "Ga -0.05 -2.09 0.10", "Ga 2.45 0.86 0.02", "Ga -1.25 0.86 -2.14", "P -1.08 3.02 1.87", "P 1.06 -3.04 -1.84", "P -3.30 -0.02 1.90", "P -2.21 -3.10 0.01", "P 0.00 -0.02 3.81", "P 1.09 -3.10 1.93", "P 3.33 -0.01 -1.94", "P 2.21 3.16 0.00", "P -1.10 3.16 -1.92", "P 0.02 -0.01 -3.87", "P 3.35 -0.02 1.96", "P -3.37 -0.02 -1.92"]}}, "run_times": ["r²SCAN relaxation of the host alone in the dipole's cell, with a search for lower electronic states, in our DFT code (576 atoms): 46 s on one H200.", "a search of a defect's sites and shapes, with the learned potential PET-MAD, 2 runs (576 atoms): 204 to 414 s each on 16 vCPUs (AMD EPYC, Intel Xeon).", "r²SCAN relaxation of the defect in the dipole's cell, with a search for lower electronic states, in our DFT code, 38 runs (575 atoms): 44 to 306 s each on one H100.", "relaxations with a learned potential, and not DFT, 22 runs (575 atoms): 4 to 13 s each on one shared H100.", "HSE06 single point of the defect in the dipole's cell, with a search for lower electronic states, in our DFT code, 4 runs (575 atoms): 86 to 99 s each on one H100.", "HSE06 single point of the host alone in the dipole's cell, with a search for lower electronic states, in our DFT code (576 atoms): 86 s on one H100.", "r²SCAN relaxation of carriers that the clean core traps, in the dipole's cell, with a search for lower electronic states, in our DFT code, 2 runs (576 atoms): 45 to 58 s each on one H200.", "HSE06 single point of carriers that the clean core traps, in the dipole's cell, with a search for lower electronic states, in our DFT code (576 atoms): 82 s on one H200.", "dielectric-dependent r²SCAN hybrid single point of the defect in the dipole's cell, with a search for lower electronic states, in our DFT code (575 atoms): 118 s on one H100.", "dielectric-dependent r²SCAN hybrid single point of the host alone in the dipole's cell, with a search for lower electronic states, in our DFT code (576 atoms): 116 s on one H200.", "r²SCAN relaxation of the host alone in the perfect supercell, with a search for lower electronic states, in our DFT code (576 atoms): 35 s on one H200.", "r²SCAN relaxation of the defect in the perfect supercell, with a search for lower electronic states, in our DFT code, 26 runs (575 atoms): 41 to 197 s each on one H100.", "HSE06 single point of the defect in the perfect supercell, with a search for lower electronic states, in our DFT code, 5 runs (575 atoms): 85 to 93 s each on one H100.", "HSE06 single point of the host alone in the perfect supercell, with a search for lower electronic states, in our DFT code (576 atoms): 79 s on one H200.", "dielectric-dependent r²SCAN hybrid single point of the defect in the perfect supercell, with a search for lower electronic states, in our DFT code (575 atoms): 118 s on one H100.", "dielectric-dependent r²SCAN hybrid single point of the host alone in the perfect supercell, with a search for lower electronic states, in our DFT code (576 atoms): 112 s on one H200."]}